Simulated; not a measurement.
{"formula": "CuPdO2", "space_group": "Pmna", "property": "orbital make-up of the electronic states", "method": {"name": "r²SCAN+U (U = 3 eV on Cu), with Löwdin's projections of the states", "program": "our DFT code", "known_error": "In our tests on eleven compounds of Cr to Ni, VASP's U, which acts on other orbitals than our DFT code's, gave the d states 1 to 9 points more of the valence edge, in one made the lowest empty state another band's, and moved the d states' centre up by up to 0.4 eV and the anion's p down by up to 0.6 in the five where those were compared, while another choice of orbitals often changes a share by 10 to 60% of itself."}, "notes": ["Our DFT code projects the states on free atoms' orbitals, made orthogonal by Löwdin's method, and our own script averages over energy, so counts and shares are approximate.", "A shell's centre is the mean energy of the middle 80% of its filled states, over all its element's atoms, and its marks are the means around their 10% and 90% points. Its count includes its share of the bonds, so a formally empty shell has one too.", "What a shell has below the lowest energy that is counted, as in the 2s bands of N, O and F, is left out, so its count can be short.", "Energies are from the valence-band top, and states are counted down to −12 eV. A shell may have gaps between its marks, so its centre is a mean and needn't be a level. Weight in a distant band can pull a mark far out, and the centre too.", "The U lowers the filled states of the shell that it acts on and raises the empty ones, so these figures depend on its size.", "The shares of the highest filled and the lowest empty state are means over any states that are degenerate with them. Those within 0.3 eV can differ, since a flatter band nearby can outweigh that state.", "The rest of the states lies in shells that aren't named, such as most elements' outer s, or in no orbital, as between the atoms. Most metals' empty p shells aren't projected on, so their neighbours' counts and shares take in part of that weight.", "The remaining notes are on the crystal's structure and ground state.", "In our tests on ten oxides and oxychlorides of divalent Cu, the gap in r²SCAN with a U missed measured ones by 0.4 eV on average, and was from 1.0 too narrow to 0.4 too wide.", "r²SCAN+U can choose the wrong magnetic order, or give one to a crystal that really has none.", "Where Cu is beyond divalent, the gap and the moments can be false: r²SCAN with a U gave both to LaCuO₃, whose films are paramagnetic metals (Wang et al., arXiv:2504.07369, 2025)."], "caution": "The crystal's structure or ground state is in some doubt; see the notes after the results.", "structure": {"cell": {"a": 5.258, "b": 4.183, "c": 4.219}, "sites": [["Cu", "2a", 0, 0, 0], ["Pd", "2c", 0.5, 0.5, 0], ["O", "4g", 0.25, 0.2359, 0.25]], "relaxed_in": "r²SCAN+U (U = 3 eV on Cu)", "starting_structure": "a calculated one from the Materials Project"}, "values": {"filled_shells": {"Cu 3d": {"electrons_per_atom": 9.2, "centre_eV": -4.0, "lower_mark_eV": -6.3, "upper_mark_eV": -2.3}, "Pd 4d": {"electrons_per_atom": 8.6, "centre_eV": -2.05, "lower_mark_eV": -5.8, "upper_mark_eV": -0.5}, "O 2p": {"electrons_per_atom": 5.0, "centre_eV": -4.23, "lower_mark_eV": -6.7, "upper_mark_eV": -0.9}}, "shares_within_0.3_eV_of_the_valence_band_top_percent": {"Pd 4d": 48, "O 2p": 35, "Cu 3d": 10, "the rest": 7}, "shares_within_0.3_eV_of_the_conduction_band_bottom_percent": {"Cu 3d": 52, "O 2p": 26, "Pd 4d": 13, "the rest": 10}, "shares_of_the_highest_filled_state_percent": {"Pd 4d": 56, "O 2p": 25, "Cu 3d": 10, "the rest": 8}, "shares_of_the_lowest_empty_state_percent": {"Cu 3d": 49, "O 2p": 20, "Pd 4d": 16, "the rest": 15}}, "ground_state": {"method": "r²SCAN+U", "program": "our DFT code", "energy_above_hull_meV_per_atom": 0, "magnetic_order": "antiferromagnetic"}, "notes_on_the_results": {"notes": ["The remaining notes are on the crystal's structure and ground state.", "The electrons with a U may settle in several states, and this is the lowest that a search found in this cell."]}, "run_times": {"this_property": ["Our DFT code, r²SCAN+U single point with density of states (16 atoms, 90 k-points, 1,001-point k-mesh for the density of states, spin-polarised): 32 s on 16 vCPUs (AMD EPYC)."]}}